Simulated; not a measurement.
{"formula": "EuF2", "space_group": "Fm-3m", "property": "a calculation that gave no result", "of": "the electronic and static permittivities, Born charges and optical vibrations at Γ", "method": {"name": "the dielectric response, starting from the crystal as relaxed in PBE0", "program": "our DFT code", "in_general": "Perturbation theory gives the electronic permittivity and, except in most magnets, the Born charges. Where it can't take the ground state's functional, another stands in. Harmonic vibrations give the ions' part. Against measurements, r²SCAN's electronic permittivity was typically 5% off (HSE06's 2%), at worst 31% high or 66% low, and the top frequency 3%. Across 120 crystals, r²SCAN's static permittivity was typically 4% off below 20, and 21% above. Our DFT code gives the electrons' response and force constants. A repeat uses VASP. Our own scripts take slopes where runs give only forces or Berry phases, impose symmetry and sum rules, find the modes, and apply Gonze and Lee's formulas."}, "notes": ["Its times may leave out other runs that it had begun."], "structure": {"cell": {"a": 5.856}, "sites": [["Eu", "4a", 0, 0, 0], ["F", "8c", 0.25, 0.25, 0.25]], "relaxed_in": "PBE0", "starting_structure": "a measured one from the Crystallography Open Database"}, "notes_on_the_results": {"notes": ["The electrons, or their response, did not reach self-consistency."]}, "run_times": {"this_calculation": ["Our DFT code, PBE0 single point (6 atoms, 72 k-points, spin-polarised): 36 s on 16 vCPUs (Intel Xeon).", "Our DFT code, PBE0 DFPT permittivity and Born charges with their ground state, with its SCF unconverged, 2 runs (6 atoms, 72 k-points, spin-polarised): 26 to 29 s each on 16 vCPUs (Intel Xeon).", "Together these used 24 vCPU-minutes."]}}